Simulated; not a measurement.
{"formula": "RbTl2MnCl5", "space_group": "I4/mcm", "property": "refractive index and optical absorption", "method": {"name": "r²SCAN+U+rVV10 by independent particles, moved to HSE06's gap, without excitons, local fields, phonons or spin–orbit coupling", "program": "dft", "known_error": "We have no test on magnets, and in our tests on 54 other crystals with direct gaps over 1.2 eV, it missed the refractive index measured below the gap by 3% on average."}, "notes": ["In a magnet one shift for all transitions is crude, and those within an ion's own shell, which colour many such crystals, are missing. If p, d or f levels of Tl form a band edge, spin–orbit coupling mixes them, which can brighten a weak or forbidden transition, though not one that parity forbids, and can shrink the spread between polarisations.", "Spin–orbit coupling, which is left out, narrows the band gap by an estimated 0.24 eV, and may move the onsets by as much.", "The onsets share the error of HSE06's gap. In our tests on 44 magnetic insulators of 3d metals, HSE06 missed the measured gap, mostly an edge of absorption, by 0.7 eV on average, and was usually too wide.", "Coordinates of k are in the reciprocal axes of the conventional cell.", "The remaining notes are on the crystal's structure and ground state.", "In our tests on five chlorides and bromides, the gap in r²SCAN with a U was up to 1.5 eV too narrow.", "With spin–orbit coupling a gap in r²SCAN+U+rVV10 is usually too narrow, so it needn't be nearer the real one than the gap without.", "r²SCAN+U+rVV10 can choose the wrong magnetic order, or give one to a crystal that really has none."], "structure": {"cell": {"a": 8.273, "c": 14.864}, "sites": [["Rb", "4a", 0, 0, 0.25], ["Tl", "8h", 0.1558, 0.6558, 0], ["Mn", "4b", 0, 0.5, 0.25], ["Cl", "4c", 0, 0, 0], ["Cl", "16l", 0.1587, 0.6587, 0.3477]], "relaxed_in": "r²SCAN+U+rVV10 (U = 1.7 eV on Mn)", "starting_structure": "a calculated one from the Alexandria database"}, "values": {"refractive_index_at_long_wavelengths": 1.92, "electronic_permittivity": 3.7, "refractive_index_at_589_nm": 1.98, "refractive_index_at_589_nm_by_polarisation": {"across c": 1.99, "along c": 1.95}, "birefringence_at_long_wavelengths": 0.037, "birefringence_at_589_nm": 0.046, "abbe_number": 23, "onset_of_direct_absorption_at_1_per_μm_eV": 4.07, "onset_above_band_gap_eV": 0.05, "onset_of_direct_absorption_at_10_per_μm_eV": 4.84, "direct_absorption_at_589_nm_per_μm": 0, "efficiency_of_an_ideal_solar_cell_0.5_μm_thick_by_direct_absorption_percent": 0.0}, "ground_state": {"method": "r²SCAN+U+rVV10", "program": "dft", "energy_above_hull_meV_per_atom": 19, "magnetic_order": "antiferromagnetic"}, "notes_on_the_results": {"notes": ["Every transition is moved up by 0.52 eV, which makes the least direct gap 4.02 eV, as in HSE06. That is also its band gap.", "The transition across r²SCAN+U+rVV10's least direct gap, at the zone-boundary point k = (0, 0, 1), is weak: its Kane energy 2|p|²/m is 0.94 eV, as a mean over polarisations (1.4 across c and 0.00 along c). That is summed over the 2 transitions within about 0.03 eV of the lowest. The first transition at that point whose mean Kane energy is 1 eV or more lies 0.75 eV higher.", "Some polarisation reaches 1 per μm at 4.05 eV, and at 4.52 eV all of them do, a spread of 0.47 eV. By axis, it is first reached at 4.05 eV across c and 4.52 eV along c.", "Up to 11 eV, the mean ε₂, smoothed by 0.1 eV, has peaks of 4.7 at 5.8 eV, 5.0 at 6.7 eV and 3.0 at 10.4 eV."]}, "run_times": {"this_property": ["HSE06 single point with band energies (18 atoms, 16 k-points, bands at 2 k-points, spin-polarised): 72 s on 16 vCPUs (Intel Xeon).", "r²SCAN+U+rVV10 single point with independent-particle optics (18 atoms, 75 k-points, 186 bands, k·p interpolation between the k-points, spin-polarised): 87 s on 16 vCPUs (Intel Xeon).", "r²SCAN+U+rVV10 single point with independent-particle optics (18 atoms, 75 k-points, 1 k-point for the optics, 54 empty bands, spin-polarised): 85 s on 16 vCPUs (Intel Xeon).", "Together these used 65 vCPU-minutes."]}}